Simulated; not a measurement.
{"formula": "C12H18Mn3N4O18", "space_group": "P-1", "property": "magnetic ordering temperature, exchange couplings and magnons", "method": {"name": "r²SCAN+U+rVV10 (U = 1.7 eV on Mn) fit to collinear orders' energies, with a classical Monte Carlo", "program": "The DFT code and UppASD 6.0.2", "known_error": "On oxides and fluorides with a U it was mostly too low, and came within a quarter of the measured ordering temperature for 7 of 9 in our first test but only 1 of 11 in a second, where it gave 0.1 to 2 times the measured one, and it was far too high for a ferromagnetic iodide."}, "notes": ["These values belong to the calculated collinear order, which may well not be the real one, and another order would have others.", "The couplings are from the energies of collinear orders, with the relaxed crystal held. 15 runs were made, in cells of up to 110 atoms. The k-meshes have 12 to 36 points.", "The model leaves out anisotropy, which can hold a collinear order against a small gain.", "The Curie–Weiss temperature is much rougher than an ordering temperature, and can have the wrong sign where couplings compete.", "A coupling's neighbours are the number of such pairs that an atom of its first site has, on average.", "With the same couplings, quantum spins S would have mean-field and Curie–Weiss temperatures (S + 1)/S times as large as these classical ones.", "With a U the couplings and magnons may still be too strong. Classical spins order too low, which can hide that in the temperature.", "An element's sites are numbered as they come in the structure.", "The remaining notes are on the crystal's structure and ground state.", "In our tests on oxides of divalent Mn or Ni, the gap in r²SCAN with a U was mostly too narrow, by up to 1.8 eV.", "r²SCAN+U+rVV10 can choose the wrong magnetic order, or give one to a crystal that really has none."], "caution": "Some of these results are doubtful; see the notes after them.", "structure": {"cell": {"a": 7.04, "b": 9.218, "c": 9.324, "alpha": 111.84, "beta": 109.05, "gamma": 99.14}, "sites": [["N", "2i", 0.1083, 0.187, 0.267], ["N", "2i", 0.1066, 0.2727, 0.54], ["H", "2i", 0.2812, 0.6894, 0.276], ["H", "2i", 0.3191, 0.8472, 0.4427], ["H", "2i", 0.3182, 0.876, 0.9518], ["H", "2i", 0.3159, 0.5999, 0.4971], ["H", "2i", 0.3078, 0.9902, 0.6675], ["H", "2i", 0.4208, 0.0232, 0.1388], ["H", "2i", 0.4929, 0.2714, 0.9786], ["H", "2i", 0.5326, 1.057, 0.6779], ["H", "2i", 0.4614, 0.6267, 0.1141], ["Mn", "1a", 0, 0, 0], ["Mn", "2i", 0.0927, 0.2495, 0.7736], ["C", "2i", 0.0556, 0.1522, 0.3814], ["C", "2i", 0.1956, 0.3436, 0.306], ["C", "2i", 0.1972, 0.4283, 0.5776], ["C", "2i", 0.2214, 0.3727, 0.1629], ["C", "2i", 0.2462, 0.4723, 0.4637], ["C", "2i", 0.2362, 0.5567, 0.7526], ["O", "2i", 0.0505, 0.9937, 0.6638], ["O", "2i", 0.1228, 0.2509, 0.0153], ["O", "2i", 0.163, 0.5062, 0.8384], ["O", "2i", 0.2526, 0.7952, 0.3156], ["O", "2i", 0.3052, 0.979, 0.0257], ["O", "2i", 0.3385, 0.7027, 0.8001], ["O", "2i", 0.3328, 0.5107, 0.1978], ["O", "2i", 0.4264, 0.9559, 0.6493], ["O", "2i", 0.4339, 0.2807, 0.8734]], "relaxed_in": "r²SCAN+U+rVV10 (U = 1.7 eV on Mn)", "starting_structure": "a measured one from the Crystallography Open Database"}, "values": {"curie_temperature_K": null, "mean_field_temperature_K": null, "curie_weiss_temperature_K": -10, "model_keeps_the_order": false, "magnon_bandwidth_meV": null, "mean_spins_with_what_they_induce_μB": {"Mn1": 5.0, "Mn2": 5.0}, "chief_couplings": [{"pair": "Mn1–Mn2", "distance_Å": 3.77, "neighbours": 2, "spins": "opposed", "J_meV": -1.37}, {"pair": "Mn1–Mn2", "distance_Å": 6.47, "neighbours": 2, "spins": "opposed", "J_meV": -0.32}, {"pair": "Mn2–Mn2", "distance_Å": 5.02, "neighbours": 1, "spins": "parallel", "J_meV": -0.29}, {"pair": "Mn2–Mn2", "distance_Å": 5.77, "neighbours": 1, "spins": "parallel", "J_meV": -0.09}, {"pair": "Mn1–Mn1", "distance_Å": 7.04, "neighbours": 2, "spins": "parallel", "J_meV": -0.14}]}, "ground_state": {"method": "r²SCAN+U+rVV10", "program": "dft", "energy_above_hull_meV_per_atom": 115, "magnetic_order": "ferrimagnetic", "kind_of_order_is_decided_in_this_method": false}, "notes_on_the_results": {"notes": ["They are fitted to E = −Σ J e·e over pairs of unit vectors, so a positive J favours parallel spins. There are 7 couplings, out to 7.0 Å, which take in those of longer bonds. Of the couplings, 2 are too small to tell from none, and taken as none. The fit misses the energies by 0.01 meV per spin, where those energies span 2.4 meV per spin. One of the orders lies 0.08 meV per spin below the calculated order.", "All of one atom's couplings add up to: Mn1 +3.11, Mn2 +1.32 meV. In such a sum each counts as positive where it favours this order. In the model, parallel spins lie 2.3 meV per spin above this order, with the structure held.", "Cooled in UppASD, the model ends in another collinear order, 0.15 meV per spin below this order. That gain is 13.5% of the cooled state's energy. In that state the Mn2–Mn2 pairs at 5.77 Å that are parallel in this order have a mean cosine of −1.00, and the Mn1–Mn1 pairs at 7.04 Å that are parallel in this order have a mean cosine of −1.00.", "In a classical Monte Carlo (UppASD) the cooled state orders at 2.6 K, against 9.5 K in mean field. Since that state isn't the collinear order that was calculated, neither of its temperatures is given as a value. In a ferrimagnet the Curie–Weiss temperature describes only the susceptibility far above the transition, and says little about the transition itself.", "The remaining notes are on the crystal's structure and ground state.", "Its volume ends 7% smaller and its cell's a ends 6% shorter than in the measured structure from which it began. The calculation leaves out thermal and zero-point expansion.", "The magnetic order is undecided, since the lowest states are too close to rank with confidence.", "The gap depends on the order: in r²SCAN+U+rVV10 and on the same k-points, another state, with opposed spins and no net moment, has a gap that is 0.09 eV wider."]}, "run_times": {"this_property": ["r²SCAN+U+rVV10 single point, 15 runs (spin-polarised): from 21 s (55 atoms, 36 k-points) to 66 s (110 atoms, 18 k-points) on 16 vCPUs (AMD EPYC), summing to 8.7 min.", "UppASD, classical Heisenberg Monte Carlo temperature scan with the model's ground state (3 spins and 7 couplings per cell, supercells of some thousands of spins): 17 s on 16 vCPUs (Intel Xeon).", "Together these used 2.4 vCPU-hours."]}}